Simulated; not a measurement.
{"formula": "Al(OH)3", "space_group": "P2_12_12_1", "property": "lattice thermal conductivity", "of": {"temperature_K": 600}, "method": {"name": "the phonons' Boltzmann equation with three-phonon, four-phonon and isotope scattering, and wave-like tunnelling between branches, on forces from r²SCAN", "program": "The DFT code, phono3py 4.13 and FourPhonon 1.3, with our own scripts for the force constants", "known_error": "In our tests near 300 K, some in PBEsol, crystals that were too anharmonic for this method or had imaginary modes came out at 0.3 to 4 times the measured value."}, "notes": ["The crystal is taken as perfectly ordered, and any mixing of its elements on one kind of site, as in a solid solution, would usually lower the conductivity, and greatly if their masses differ widely.", "An element's sites are numbered in the order in which the structure lists them.", "Wavevectors q are in the reciprocal axes of the conventional cell.", "The remaining notes are on the crystal's structure and ground state.", "The gap in r²SCAN is typically 20 to 30% too narrow, by our tests."], "caution": "Some of these results are doubtful; see the notes after them.", "structure": {"cell": {"a": 5.055, "b": 5.12, "c": 7.238}, "sites": [["Al", "4a", 0.2477, -0.0002, 0.4995], ["O", "4a", 0.07, 0.3163, 0.4373], ["O", "4a", 0.0826, 0.3194, 0.0569], ["O", "4a", 0.1352, 0.0357, 0.75], ["H", "4a", 0.0362, 0.1987, 0.7531], ["H", "4a", 0.0779, 0.3294, 0.3017], ["H", "4a", 0.2112, 0.4556, 0.0222]], "relaxed_in": "r²SCAN", "starting_structure": "a calculated one from the Materials Project"}, "values": {"conductivity_W_per_m_K": null}, "ground_state": {"method": "r²SCAN", "program": "dft", "energy_above_hull_meV_per_atom": 0, "magnetic_order": "none"}, "notes_on_the_results": {"notes": ["The conductivity isn't settled, since the calculation gives its phonons a mean width of 11.9% of their frequencies, which is too wide for the method, whose limit is 8%. That width may be the method's error, since the crystal has stiff bonds, with phonons up to 3607 cm⁻¹, and where such bonds swing, as in a molecular ion, this method can overstate four-phonon scattering. Without four-phonon scattering, whose calculated rates are unsure once they are so high, the mean width would be 2.5%. The fitted force constants give no imaginary phonon.", "The solution itself came to 6.43 W/(m K), as a mean over directions. That and the figures below may be far off, and count as no values. In our tests, crystals that were too anharmonic mostly came out at 0.4 to 0.9 times their measured conductivities, but CuI at 4 times. The force constants were fitted to the forces in 70 randomly displaced supercells, with Born charges found by perturbation theory with r²SCAN.", "By direction, the solution came to 5.99 W/(m K) along a, 6.36 along b and 6.92 along c.", "The heat capacity is 4.35 MJ/(m³ K). In displacements as large as classical thermal motion's, the cubic forces are 21% of the harmonic ones. The strongest bonds set that figure, which says little of a loosely held atom. Over all the modes, most of which carry little heat, the phonons' widths are on average 11.9% of their frequencies, and would be 2.5% without four-phonon scattering. Four-phonon collisions make 21% of the scattering of those that carry the heat.", "Half of the heat is carried by phonons below 114 cm⁻¹, and nine tenths below 236, in a spectrum that reaches 3607 and whose widest gap runs from 1308 to 3223. Half is carried by free paths of over 15 nm, in modes that hold 0.65% of the heat capacity. Half is carried by phonons that are faster than 5.2 km/s, and half by those that live longer than 2.8 ps. These medians follow whichever modes still carry the heat, so more scattering can raise them.", "By frequency, in steps of 50 cm⁻¹ from zero, the shares of the heat are 8, 33, 28, 19, 3, 3 and 1%, with 4% above 350. By branch, counted from the lowest at each wavevector, the first 6 carry 38, 22, 21, 4, 4 and 0%, and the other 78 together 11%.", "These are the 8 modes with the largest shares of the heat on this mesh of 245 wavevectors, each with its number of equivalent wavevectors, its frequency, speed and lifetime, and their joint share: branch 1 at q = (0, 0, 1/5), ×2, 48 cm⁻¹, 5.2 km/s, 24 ps, 4.1%; branch 1 at q = (0, 1/7, 0), ×2, 48 cm⁻¹, 5.2 km/s, 22 ps, 3.8%; branch 1 at q = (1/7, 1/7, 1/5), ×8, 87 cm⁻¹, 5.3 km/s, 6.8 ps, 3.7%; branch 1 at q = (1/7, 1/7, 0), ×4, 70 cm⁻¹, 5.1 km/s, 12 ps, 3.5%; branch 1 at q = (1/7, 0, 0), ×2, 52 cm⁻¹, 5.4 km/s, 18 ps, 3.4%; branch 2 at q = (0, 0, 1/5), ×2, 51 cm⁻¹, 5.3 km/s, 19 ps, 3.4%; branch 3 at q = (0, 1/7, 1/5), ×4, 113 cm⁻¹, 8.3 km/s, 3.8 ps, 2.9%; branch 2 at q = (1/7, 1/7, 0), ×4, 71 cm⁻¹, 5.1 km/s, 9.0 ps, 2.6%. The modes nearest Γ also stand for the longer waves that the mesh misses, so their shares, and those of the lowest frequencies, depend on the mesh. The four-phonon rates are sampled at random, so the lifetime and share of a mode that is scattered mostly that way can be far off.", "It would be 28% higher without four-phonon scattering, the same with one isotope of each element, and the same by relaxation times. Tunnelling between modes gives 19% of it, or 1.3 W/(m K), which is left out of the shares of the heat above. Our own correction for the longest sound waves, which phono3py's mesh samples poorly, gives 15% of the conductivity. In grains of 100 nm, whose walls scatter every phonon, it is 5.24 W/(m K), or 81% as much. That includes 1.3 W/(m K) of tunnelling, which was calculated again with the walls' scattering added to the modes' widths. Of the heat in those grains, tunnelling aside, half is carried below 124 cm⁻¹ and nine tenths below 260, and the lowest three branches carry 76%. With tunnelling, the conductivity within such a grain is 4.90 W/(m K) along a, 5.20 along b and 5.60 along c. Tunnelling isn't calculated again for the mean values without four-phonon scattering and with one isotope of each element, but is held at 1.3 W/(m K).", "By the fitted force constants, the lowest optical mode at Γ is 168 cm⁻¹, moving the atoms mostly along b, with 57% of its kinetic energy on O (29% on O1 and 27% on O2) and 41% on Al; and the lowest mode of the waves that double the cell, at q = (0, 0, 1/2), is 113 cm⁻¹, moving the atoms mostly along b, with 61% of its kinetic energy on O (23% on O1 and 22% on O2) and 36% on Al. A mode can be low because its atoms are heavy, so these shares needn't show which atom is held most loosely.", "At 600 K its phonons are strongly damped. Heat then also shifts their frequencies, which is left out, and can change the value by a third or more. The widths and the four-phonon share may be too high, and the conductivity too low, since the crystal has stiff bonds, with phonons up to 3607 cm⁻¹, and where such bonds swing, as in a molecular ion, this method can overstate four-phonon scattering. Hydrogen's zero-point motion is large, and its effect on the force constants is left out. In our test, r²SCAN gave LiH 1.5 times its measured conductivity, and NaH 3 times a pressed pellet's.", "A separate calculation of its harmonic spectrum, by frozen waves, found no imaginary mode at its own wavevectors."]}, "run_times": {"this_property": ["Drawing of randomly displaced supercells: 4 s on 4 vCPUs (AMD EPYC).", "r²SCAN single point, 74 runs: from 6 s (84 atoms, 6 k-points) to 17 s (140 atoms, 2×2×2 k-mesh) on 16 vCPUs (AMD EPYC), summing to 13 min.", "r²SCAN DFPT permittivity and Born charges with their ground state (28 atoms, 72 k-points, further k-points of its own for the field's response): 10 s on 16 vCPUs (AMD EPYC).", "phono3py and FourPhonon, phonon Boltzmann transport with three-phonon scattering and randomly sampled four-phonon processes, after a fit of force constants to given forces (28 atoms, 245 three-phonon q-points): 8.7 min on 16 vCPUs (AMD EPYC).", "Together these used 5.8 vCPU-hours."]}}